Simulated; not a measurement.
{"formula": "CsSmSnS3", "space_group": "P2_1/m", "property": "relaxed structure and formation energy", "method": {"name": "r²SCAN+rVV10", "program": "our DFT code"}, "notes": ["A learned potential took the relaxation's first steps, and DFT finished it. No distortion of lower symmetry was looked for, except any that an order of spins or orbitals brings, so the crystal may be unstable against one.", "The values with spin–orbit coupling rest on a further run, with no atom moved. All the others leave it out.", "The hull is built from a list of measured and predicted phases of these elements, in the same method. Most of those were relaxed by a learned potential and then loosely by DFT, which in a few left the potential's cell as it was.", "A label such as S1 counts that element's sites, in the structure's order.", "Our list of phases has no other structure of this formula, so none was compared.", "Sm is calculated as trivalent, with its 4f electrons held in the core, so their moment and levels are left out. Its PAW file is pslibrary's, regenerated with an added f projector that was set by agreement with VASP.", "Holding 4f in the core leaves false steps in formation energy from one lanthanide to the next. The energy above the hull mostly cancels these steps. A frozen 4f shell overstates the lanthanides' contraction. In our r²SCAN tests against measured cells, insulators' volumes were typically 2% too large with Pr or Nd and 1 to 2% too small with Dy to Tm, against 0.5% too large with Y, La or Lu. Sm's empty 4f level may really lie below the conduction band, and narrow the gap.", "The gap in r²SCAN+rVV10 is typically 20 to 30% too narrow, by our tests.", "Its values with spin–orbit coupling are our DFT code's without it, plus the changes that VASP finds in r²SCAN, since our DFT code can't add it with our PAW files that hold 4f electrons in the core."], "values": {"formation_energy_eV_per_atom": -1.587, "energy_above_hull_meV_per_atom": 25, "band_gap_eV": 1.44, "gap_is_direct": false, "least_direct_gap_eV": 1.51, "density_g_per_cm3": 4.28, "volume_Å3_per_atom": 32.22, "magnetic_order_without_4f_moments": "none", "formation_energy_with_spin_orbit_eV_per_atom": -1.582, "band_gap_with_spin_orbit_eV": 1.43, "least_direct_gap_with_spin_orbit_eV": 1.49, "dimensions_of_bonding": 3, "is_polar": false, "nearest_neighbours_Å": {"Sn–S": 2.51, "Sm–S": 2.74, "Cs–S": 3.48}, "neighbours": {"Cs": "7 S (5 at 3.48 to 3.62 and 2 at 4.12 Å), 1 Sn at 3.72 Å and 2 Cs at 4.08 Å", "Sm": "6 S at 2.74 to 2.86 Å [SmS₆ octahedron, angles 85 to 99°]", "Sn": "3 S (1 at 2.51 and 2 at 2.63 Å) and 2 Sn at 3.23 Å [SnS₃, with angles of 97 and 101°]", "S1": "1 Sn at 2.51 Å, 2 Sm at 2.84 Å and 2 Cs at 3.62 Å", "S2": "3 Sm (1 at 2.74 and 2 at 2.78 Å) and 2 Cs at 3.48 Å", "S3": "2 Sn at 2.63 Å, 1 Sm at 2.86 Å and 3 Cs (1 at 3.56 and 2 at 4.12 Å)"}, "shortest_distances_of_other_pairs_Å": {"Sm–Sn": 3.79}, "lowest_mixture_of_other_formulas": [{"formula": "CsSmS2", "space_group": "P6_3/mmc", "share_of_atoms": 0.667, "formation_energy_eV_per_atom": -2.157, "structure_is_by_analogy": true}, {"formula": "SnS", "space_group": "Pnma", "share_of_atoms": 0.333, "formation_energy_eV_per_atom": -0.522, "structure_is_from": "the Materials Project"}], "energy_above_that_mixture_meV_per_atom": 25}, "structure": {"cell": {"a": 8.832, "b": 4.077, "c": 11.399, "beta": 109.64}, "sites": [["Cs", "2e", 0.2286, 0.25, 0.2637], ["Sm", "2e", 0.638, 0.25, 0.1488], ["Sn", "2e", 0.1464, 0.25, 0.5634], ["S", "2e", 0.1244, 0.25, 0.7775], ["S", "2e", 0.589, 0.25, 0.898], ["S", "2e", 0.6548, 0.25, 0.4037]], "relaxed_in": "r²SCAN+rVV10", "before_relaxation": {"source": "a calculated one from the Alexandria database", "space_group": "P2_1/m", "cell": {"a": 8.895, "b": 4.134, "c": 11.756, "beta": 109.42}, "sites": [["Cs", "2e", 0.2254, 0.25, 0.2576], ["Sm", "2e", 0.6374, 0.25, 0.1455], ["Sn", "2e", 0.1516, 0.25, 0.5712], ["S", "2e", 0.1262, 0.25, 0.7805], ["S", "2e", 0.5875, 0.25, 0.9006], ["S", "2e", 0.6508, 0.25, 0.3923]]}}, "notes_on_the_results": {"notes": ["Through its 6 S, Sm shares edges with 4 Sm and 2 Sn. Through its 3 S, Sn shares edges with 2 Sm, and corners with 2 Sn (Sn–S–Sn 101°). That count leaves out Cs.", "The formation energy is relative to bcc Cs, rhombohedral Sm, grey Sn and orthorhombic S₈.", "No moments survive from a start with parallel spins.", "The band gap is indirect, from a point near k = (0.48, 0.09, −0.46) to Γ. The least direct gap lies at Γ. Here k is in the reciprocal axes of the conventional cell.", "In VASP's r²SCAN, the gap with spin–orbit coupling is 1.46 eV, against 1.48 eV without it."], "on_the_method": {"known_error": "On compounds with a large volume per atom in our tests, it missed measured formation enthalpies by 0.06 eV per atom and volumes by 1.7% on average. Its competing phases and elements may have used any of our builds. Put on one zero, their energies agreed within 0.13 meV per atom in nine of ten, but about one magnetic run in fifty ended in another state."}}, "run_times": {"relaxation_and_ground_state": ["The learned potential PET-OMat, first guess at the structure, which DFT may not use (12 atoms): 12 s on 4 vCPUs (Intel Xeon).", "Our DFT code, r²SCAN+rVV10 single point (12 atoms, 30 k-points, spin-polarised): 37 s on 4 vCPUs (Intel Xeon).", "Our DFT code, r²SCAN+rVV10 single point (12 atoms, 120 k-points): 13 s on 16 vCPUs (Intel Xeon).", "Our DFT code, r²SCAN+rVV10 relaxation (12 atoms, 30 k-points, 7 steps): 20 s on 16 vCPUs (Intel Xeon).", "Our DFT code, r²SCAN+rVV10 single point with band energies (12 atoms, 30 k-points, bands at 72 k-points): 16 s on 16 vCPUs (Intel Xeon).", "Our DFT code, r²SCAN+rVV10 single point with band energies, 2 runs (12 atoms, 30 k-points): 17 s (bands at 20 k-points) and 31 s (bands at 15 k-points) on 4 vCPUs (Intel Xeon)."]}}